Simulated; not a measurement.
{"formula": "BeO", "crystal": "BeO", "space_group": "P6_3mc", "property": "how much a point defect lowers the lattice thermal conductivity", "of": {"defect": "C on Be's site", "site": "2b (0.3333, 0.6667, 0.0001)", "charge": -4, "unpaired_electrons": 0, "guest's_distance_from_that_site_in_r²SCAN_Å": 1.72, "masses_amu": {"C": 12.0, "Be": 9.0}, "1e20_per_cm3_as_percent_of_the_atoms": 0.069}, "series": ["Defects on Be's site in BeO, at a charge of −4, as scatterers of heat", "C on Be's site in BeO, at each charge, as a scatterer of heat", "C on Be's site in different crystals, at a charge of −4, as a scatterer of heat"], "method": {"programs": "VASP 6.6.1 for the forces, phono3py 4.13 for three-phonon scattering and the Boltzmann equation, FourPhonon 1.3 for four-phonon scattering, and our own scripts for the sum over the three lowest branches, isotope scattering (by Tamura's formula), relaxations, force constants and T-matrix", "steps": ["The defect's spin and starting structure were taken from a separate search of ours in VASP, among several structures. By that search's energies in r²SCAN, set against HSE06's band edges, this is its stable charge for Fermi levels from 8.01 to 9.56 eV above the valence-band top, in a gap of 9.56 eV.", "It was relaxed in r²SCAN in supercells of 72 and 192 sites, and from r²SCAN's structure in HSE06 and in PBEsol in 72, each at that method's own lattice constants, in a uniform background charge. Since one k-point can distort a defect in the small supercell, r²SCAN relaxed it there with 3 symmetric ones, and the force that one alone then leaves was taken out of the other two methods' relaxations. Its distances and stretching constants are given for the large supercell in r²SCAN, and for the small one in the other two.", "In each of those, force constants were calculated for the guest and its first neighbours, and for any far-moved or spin-bearing atoms and their neighbours, by moves of ±0.02 Å, with symmetry used for equivalent atoms. In r²SCAN's small supercell that was done for the nearest 32 atoms, out to about the second neighbours, and every method takes the outer ones' part from there. In r²SCAN's large supercell it was also done for 2 atoms at the ends of the bonds beyond those that the strain weakens most, and every method takes their part from there. HSE06 and PBEsol take the change from the small supercell to the large one from r²SCAN. Further out, to about 7 Å, the change in the force constants comes from the defect's strain and the pure crystal's third-order constants.", "Each phonon's rate of scattering is the T-matrix's, which holds to all orders for one defect in an endless crystal (after Mingo and others, 2010). It's averaged over the defect's orientations, multiplied by the concentration, and added to the phonon's other rates. A rate that is given for a frequency is a weighted mean over the phonons within about 12% of it, each scaled to it as the fourth power (or within about 20% and as the square, for the pure crystal's). So near a sharp resonance it can be far from the rate at that very frequency. Mass and bonds interfere, so their separate parts don't add up to the whole. A resonance here is a frequency at which one scattering channel's phase shift rises through an odd multiple of π/2, where that channel scatters as strongly as it can. It may be sharp or very broad, and is counted only if the shift goes on by at least 0.1π before it falls back. The shifts are found with the crystal's spectrum smoothed over about 0.2% of its highest frequency, so a resonance that needs a sharper feature of that spectrum, such as a flat band's edge, isn't counted. In 200 tests on coarser grids of frequencies and wavevectors, 96% gave the same result within 3%. In the others the lowest resonance moved by up to 60%, or was found on only one grid.", "The pure crystal was relaxed in each method, at 0 K and with no thermal expansion. HSE06's was relaxed in r²SCAN with the hybrid's change in the forces and stress added, as found in a supercell of 72 atoms.", "Its harmonic force constants come from moving each atom by ±0.02 Å, in r²SCAN in a supercell of 192 atoms. HSE06's and PBEsol's are those, plus the method's own difference from r²SCAN in 72 atoms. Each supercell has one k-point, away from Γ, and a cutoff of 420 eV. The dipoles' long-range part has VASP's Born charges in PBEsol, and the electronic permittivity in r²SCAN from our DFT code. It's multiplied by 0.97 in HSE06 and 0.87 in PBEsol, as fitted to their distant force constants.", "Its third- and fourth-order constants were fitted to the forces in small, randomly shaken supercells, in r²SCAN and in PBEsol. HSE06 has no fit of its own. It takes r²SCAN's, with the third order multiplied by 1.06, the ratio of the two methods' cubic forces in one shaken supercell.", "The conductivity is the lattice's alone, with three-phonon, four-phonon and natural isotope scattering, and is a mean over directions unless one is named. Relaxation times were summed over a mesh of 10,625 wavevectors, except in the three lowest branches, which our own script summed over 6,000 distinct ones that crowd towards Γ. There the three- and four-phonon rates are interpolated, with the three-phonon ones near Γ calculated on meshes two and four times as fine. For longer waves than were calculated, both are taken to fall as the square of the frequency. What the full solution of the Boltzmann equation adds to the relaxation times' result was taken from a mesh of 2,025 wavevectors, and the tunnelling between branches was added."], "known_error": "This method missed our pass mark against measurements at 300 K. For 11 impurities that give few free carriers, r²SCAN's added thermal resistivity is typically off by a factor of 1.6, either way, where the mark was 1.5. The worst three are off by 2.5 to 3, and the conductivity itself typically by 22%. Of 21 pairs of their samples that differ clearly, 15 are in the right order. A twelfth impurity gave no result. No oxide is in that check. It's much worse for dopants that give free carriers. For five in Si, 3C-SiC and GaN, the measured added resistivity is typically four times r²SCAN's, and can be far more, probably because the carriers' own scattering is left out. So these values aren't those of a crystal with that many free carriers. The change in the force constants is cut off beyond the nearest atoms, in every method alike. Against r²SCAN's own forces for a frozen sound wave, on ten dopants, that put the bonds' part of the scattering off by about 10% in the middle of the acoustic band, and by a typical factor of 1.5 (2.7 at worst) at the lowest frequencies tested, either way. Against published calculations of 12 defects, r²SCAN's added resistivity is within 40% for nine. For three shallow dopants it's about two to four times smaller than theirs, which we haven't explained."}, "results": {"r²SCAN": {"mean_conductivity_at_300_K_without_free_carriers_W_per_m_K": {"pure": 348, "1e17 per cm³": 347, "1e18 per cm³": 334, "1e19 per cm³": 249, "1e20 per cm³": 87.8, "1e21 per cm³": 21.6}, "defects_per_cm3_that_lower_it_by": {"a tenth": 2.7e+18, "half": 2.8e+19}, "with_1e20_defects_per_cm3": {"fall_at_300_K_percent": 75, "added_thermal_resistivity_at_300_K_m_K_per_kW": 8.5, "conductivity_at_300_K_with_part_of_the_scattering_W_per_m_K": {"the change of mass alone": 337, "the change of the bonds alone": 88.4}, "other_conductivities_W_per_m_K": {"across c, at 300 K": {"pure": 346, "with_defects": 85.9}, "along c, at 300 K": {"pure": 353, "with_defects": 91.7}, "at 200 K": {"pure": 692, "with_defects": 111}, "at 400 K": {"pure": 228, "with_defects": 77.4}, "at 600 K": {"pure": 131, "with_defects": 62.5}, "with boundaries that limit free paths to 20 nm, at 300 K": {"pure": 55.0, "with_defects": 30.4}, "with boundaries that limit free paths to 100 nm, at 300 K": {"pure": 155, "with_defects": 50.1}, "with boundaries that limit free paths to 1000 nm, at 300 K": {"pure": 291, "with_defects": 69.8}}, "below_which_half_of_the_heat_is_carried_by_relaxation_times_at_300_K": {"frequency_THz": {"pure": 11}, "free_path_nm": {"pure": 87}}, "mean_scattering_rates_of_phonons_at_300_K_per_ns": {"3 THz": {"by_the_defects": 10, "by_their_mass_alone": 0.0054, "by_their_bonds_alone": 9.8, "in_the_pure_crystal": 11}, "4 THz": {"by_the_defects": 48, "by_their_mass_alone": 0.018, "by_their_bonds_alone": 47, "in_the_pure_crystal": 22}, "6 THz": {"by_the_defects": 290, "by_their_mass_alone": 0.1, "by_their_bonds_alone": 280, "in_the_pure_crystal": 56}, "8 THz": {"by_the_defects": 310, "by_their_mass_alone": 0.4, "by_their_bonds_alone": 300, "in_the_pure_crystal": 85}, "12 THz": {"by_the_defects": 300, "by_their_mass_alone": 3.3, "by_their_bonds_alone": 300, "in_the_pure_crystal": 73}, "16 THz": {"by_the_defects": 350, "by_their_mass_alone": 3.6, "by_their_bonds_alone": 350, "in_the_pure_crystal": 89}}}, "lowest_resonance": {"frequency_THz": 5.8}, "the_guest's_neighbours": [{"to": "1 O", "distance_Å": 1.46, "stretching_constant_eV_per_Å2": 21.9}, {"to": "2 Be", "distance_Å": 1.65, "stretching_constant_eV_per_Å2": 13.7}, {"to": "1 Be", "distance_Å": 1.69, "stretching_constant_eV_per_Å2": 9.9}, {"to": "1 Be", "distance_Å": 1.72, "stretching_constant_eV_per_Å2": 8.3}, {"to": "1 O", "distance_Å": 2.81, "stretching_constant_eV_per_Å2": 3.1}, {"to": "2 O", "distance_Å": 3.04, "stretching_constant_eV_per_Å2": 0.1}], "Be's_neighbours_in_the_pure_crystal": [{"to": "3 O", "distance_Å": 1.64, "stretching_constant_eV_per_Å2": 5.0}, {"to": "1 O", "distance_Å": 1.65, "stretching_constant_eV_per_Å2": 4.6}], "principal_stiffnesses_against_moving_that_atom_alone_eV_per_Å2": {"C": [19.2, 33.2, 46.8], "Be in the pure crystal": [15.8, 16.9, 16.9]}}, "HSE06": {"mean_conductivity_at_300_K_without_free_carriers_W_per_m_K": {"pure": 377, "1e17 per cm³": 376, "1e18 per cm³": 361, "1e19 per cm³": 266, "1e20 per cm³": 91.4, "1e21 per cm³": 22.2}, "defects_per_cm3_that_lower_it_by": {"a tenth": 2.5e+18, "half": 2.6e+19}, "with_1e20_defects_per_cm3": {"fall_at_300_K_percent": 76, "added_thermal_resistivity_at_300_K_m_K_per_kW": 8.3, "conductivity_at_300_K_with_part_of_the_scattering_W_per_m_K": {"the change of mass alone": 366, "the change of the bonds alone": 92.0}, "other_conductivities_W_per_m_K": {"across c, at 300 K": {"pure": 374, "with_defects": 89.2}, "along c, at 300 K": {"pure": 385, "with_defects": 95.9}, "at 200 K": {"pure": 749, "with_defects": 114}, "at 400 K": {"pure": 249, "with_defects": 81.5}, "at 600 K": {"pure": 146, "with_defects": 66.9}, "with boundaries that limit free paths to 20 nm, at 300 K": {"pure": 56.8, "with_defects": 31.5}, "with boundaries that limit free paths to 100 nm, at 300 K": {"pure": 162, "with_defects": 52.0}, "with boundaries that limit free paths to 1000 nm, at 300 K": {"pure": 312, "with_defects": 71.6}}, "below_which_half_of_the_heat_is_carried_by_relaxation_times_at_300_K": {"frequency_THz": {"pure": 11}, "free_path_nm": {"pure": 92}}, "mean_scattering_rates_of_phonons_at_300_K_per_ns": {"3 THz": {"by_the_defects": 12, "by_their_mass_alone": 0.0052, "by_their_bonds_alone": 12, "in_the_pure_crystal": 12}, "4 THz": {"by_the_defects": 62, "by_their_mass_alone": 0.017, "by_their_bonds_alone": 59, "in_the_pure_crystal": 22}, "6 THz": {"by_the_defects": 300, "by_their_mass_alone": 0.097, "by_their_bonds_alone": 290, "in_the_pure_crystal": 51}, "8 THz": {"by_the_defects": 310, "by_their_mass_alone": 0.38, "by_their_bonds_alone": 300, "in_the_pure_crystal": 75}, "12 THz": {"by_the_defects": 290, "by_their_mass_alone": 3.1, "by_their_bonds_alone": 290, "in_the_pure_crystal": 73}, "16 THz": {"by_the_defects": 350, "by_their_mass_alone": 3.2, "by_their_bonds_alone": 350, "in_the_pure_crystal": 85}}}, "lowest_resonance": {"frequency_THz": 5.5}, "the_guest's_neighbours": [{"to": "1 O", "distance_Å": 1.43, "stretching_constant_eV_per_Å2": 25.8}, {"to": "2 Be", "distance_Å": 1.65, "stretching_constant_eV_per_Å2": 13.9}, {"to": "2 Be", "distance_Å": 1.71, "stretching_constant_eV_per_Å2": 9.0}, {"to": "1 O", "distance_Å": 2.77, "stretching_constant_eV_per_Å2": 3.4}, {"to": "2 O", "stretching_constant_eV_per_Å2": 0.4}], "Be's_neighbours_in_the_pure_crystal": [{"to": "3 O", "distance_Å": 1.64, "stretching_constant_eV_per_Å2": 5.5}, {"to": "1 O", "distance_Å": 1.65, "stretching_constant_eV_per_Å2": 5.1}], "principal_stiffnesses_against_moving_that_atom_alone_eV_per_Å2": {"C": [19.9, 33.3, 50.1], "Be in the pure crystal": [16.7, 17.8, 17.8]}}, "PBEsol": {"mean_conductivity_at_300_K_without_free_carriers_W_per_m_K": {"pure": 366, "1e17 per cm³": 365, "1e18 per cm³": 351, "1e19 per cm³": 261, "1e20 per cm³": 92.0, "1e21 per cm³": 23.0}, "defects_per_cm3_that_lower_it_by": {"a tenth": 2.6e+18, "half": 2.7e+19}, "with_1e20_defects_per_cm3": {"fall_at_300_K_percent": 75, "added_thermal_resistivity_at_300_K_m_K_per_kW": 8.1, "conductivity_at_300_K_with_part_of_the_scattering_W_per_m_K": {"the change of mass alone": 357, "the change of the bonds alone": 92.5}, "other_conductivities_W_per_m_K": {"across c, at 300 K": {"pure": 362, "with_defects": 89.5}, "along c, at 300 K": {"pure": 376, "with_defects": 96.9}, "at 200 K": {"pure": 738, "with_defects": 117}, "at 400 K": {"pure": 241, "with_defects": 80.9}, "at 600 K": {"pure": 140, "with_defects": 65.5}, "with boundaries that limit free paths to 20 nm, at 300 K": {"pure": 55.7, "with_defects": 30.9}, "with boundaries that limit free paths to 100 nm, at 300 K": {"pure": 158, "with_defects": 50.9}, "with boundaries that limit free paths to 1000 nm, at 300 K": {"pure": 301, "with_defects": 70.1}}, "below_which_half_of_the_heat_is_carried_by_relaxation_times_at_300_K": {"frequency_THz": {"pure": 10}, "free_path_nm": {"pure": 91}}, "mean_scattering_rates_of_phonons_at_300_K_per_ns": {"3 THz": {"by_the_defects": 13, "by_their_mass_alone": 0.0059, "by_their_bonds_alone": 13, "in_the_pure_crystal": 12}, "4 THz": {"by_the_defects": 68, "by_their_mass_alone": 0.019, "by_their_bonds_alone": 65, "in_the_pure_crystal": 22}, "6 THz": {"by_the_defects": 290, "by_their_mass_alone": 0.11, "by_their_bonds_alone": 280, "in_the_pure_crystal": 49}, "8 THz": {"by_the_defects": 310, "by_their_mass_alone": 0.45, "by_their_bonds_alone": 310, "in_the_pure_crystal": 70}, "12 THz": {"by_the_defects": 290, "by_their_mass_alone": 2.9, "by_their_bonds_alone": 290, "in_the_pure_crystal": 74}, "16 THz": {"by_the_defects": 350, "by_their_mass_alone": 2.9, "by_their_bonds_alone": 350, "in_the_pure_crystal": 94}}}, "lowest_resonance": {"frequency_THz": 5.5}, "the_guest's_neighbours": [{"to": "1 O", "distance_Å": 1.44, "stretching_constant_eV_per_Å2": 22.9}, {"to": "2 Be", "distance_Å": 1.66, "stretching_constant_eV_per_Å2": 13.1}, {"to": "2 Be", "distance_Å": 1.72, "stretching_constant_eV_per_Å2": 8.6}, {"to": "1 O", "distance_Å": 2.78, "stretching_constant_eV_per_Å2": 3.1}, {"to": "2 O", "stretching_constant_eV_per_Å2": 0.4}], "Be's_neighbours_in_the_pure_crystal": [{"to": "3 O", "distance_Å": 1.65, "stretching_constant_eV_per_Å2": 5.6}, {"to": "1 O", "distance_Å": 1.65, "stretching_constant_eV_per_Å2": 5.1}], "principal_stiffnesses_against_moving_that_atom_alone_eV_per_Å2": {"C": [18.2, 31.0, 46.2], "Be in the pure crystal": [16.0, 17.0, 17.0]}}}, "structure": {"host": {"cell_in_Å": {"r²SCAN": {"a": 2.693, "c": 4.374}, "HSE06": {"a": 2.684, "c": 4.36}, "PBEsol": {"a": 2.694, "c": 4.376}}, "sites_in_r²SCAN": [["Be", "2b", 0.3333, 0.6667, 0.0001], ["O", "2b", 0.3333, 0.6667, 0.3779]], "starting_structure": "a measured one from the Crystallography Open Database"}, "the_guest's_place_in_r²SCAN_as_fractions_of_the_cell": [0.693, 0.385, 0.912], "nearby_atoms_in_r²SCAN_in_Å_from_the_guest_with_x_along_a_and_y_in_the_plane_of_a_and_b": [["C", 0.0, 0.0, 0.0], ["O", 0.0, -1.03, -1.03], ["Be", -1.45, 0.7, 0.38], ["Be", 1.45, 0.7, 0.38], ["Be", 0.0, 0.32, -1.66], ["Be", 0.0, -0.26, 1.7], ["O", -1.43, 0.71, 2.06], ["O", 1.43, 0.71, 2.06], ["O", -1.4, 2.29, -0.14], ["O", 1.39, 2.29, -0.14], ["O", 2.76, -0.11, -0.17], ["O", -2.76, -0.11, -0.17], ["O", 0.0, -1.71, 2.23], ["O", -1.38, 0.73, -2.38], ["O", 1.38, 0.73, -2.38], ["Be", 1.13, -2.12, -1.6], ["Be", -1.14, -2.12, -1.6]]}, "notes": {"on all the methods": ["These values are for this defect alone, spread at random, with no clusters or precipitates. The higher concentrations may be far more than the crystal can dissolve.", "A charged defect comes with free carriers or with other defects that balance its charge, and their own scattering is left out, as is any heat that carriers conduct. For a shallow dopant, the free carriers can scatter more than the dopant does.", "The charge's pull on the ions is included only within the supercell. In 16 tests in r²SCAN, carrying it on to 11 Å by Coulomb's law typically raised the added resistivity by about 10% (from −4 to +21%), so it's probably a little low here, unless other charges screen that pull. The rates at the lowest frequencies typically rose by half, and at most nearly threefold, while some others fell. In 56 more tests it moved the lowest resonance by over 10% in about a tenth, and at most by a factor of two.", "In r²SCAN the guest has moved 1.7 Å off the site of the Be that it replaces, so it isn't a plain substitution, and is more like an interstitial beside a vacancy.", "Spin–orbit coupling is left out.", "In r²SCAN, the added resistivity at 1e20 per cm³ changes by 1.4% without the finest mesh of wavevectors, by relaxation times, and by 2.1% if the second neighbours' own force constants come from the strain alone.", "The pure crystal's own force constants and scattering rates were calculated once beforehand, in 112 core-hours, which the runs below leave out.", "VASP prints its BRMIX warning once in a charged cell's first, rough run, since that starts from neutral atoms' density. That one is harmless."]}, "run_times": ["r²SCAN relaxation in VASP (72 atoms): 461 s on 32 vCPUs (AMD EPYC).", "r²SCAN relaxation in VASP, 2 runs (72 to 192 atoms): 49 to 1,548 s each on 16 vCPUs (AMD EPYC).", "r²SCAN force constants in VASP, 11 runs (72 to 192 atoms): 322 to 2,505 s each on 16 vCPUs (AMD EPYC, Intel Xeon).", "the change in the force constants, and the supercell's stability, 10 runs: 1 to 3 s each on 4 vCPUs (AMD EPYC).", "the T-matrix, and the Boltzmann equation in phono3py, 3 runs: 293 to 369 s each on 16 vCPUs (AMD EPYC, Intel Xeon).", "the scattering's phase shifts, for any resonances, 3 runs: 74 to 90 s each on 16 vCPUs (AMD EPYC, Intel Xeon).", "HSE06 relaxation in VASP (72 atoms): 327 s on 16 vCPUs (AMD EPYC).", "HSE06 force constants in VASP, 2 runs (72 atoms): 2,263 to 2,371 s each on 16 vCPUs (AMD EPYC, Intel Xeon).", "PBEsol relaxation in VASP (72 atoms): 94 s on 16 vCPUs (AMD EPYC).", "PBEsol force constants in VASP (72 atoms): 939 s on 16 vCPUs (AMD EPYC)."]}